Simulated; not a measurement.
{"formula": "FeCr2S4", "space_group": "Fd-3m", "property": "relaxed structure and ground state", "method": {"name": "OFR2", "program": "VASP 6.6.1", "in_general": "The crystal is relaxed with density functional theory in VASP, a plane-wave PAW code, using OFR2, a meta-GGA functional that takes the density's Laplacian in place of the orbitals' kinetic energy, with spin. DFT starts from a learned potential's guess (PET-MAD or PET-OMat) where that lies near the starting structure, and from the starting structure too where the guess goes far. A few collinear magnetic orders are tried wherever a moment survives, and the relaxation keeps the starting symmetry unless such an order lowers it. All this is at 0 K, for perfectly ordered crystals, without zero-point energy, spin–orbit coupling, a Hubbard U or long-range dispersion forces. VASP gives the energies, forces and stresses, and our own optimiser moves the atoms and the cell, with the stress corrected for the finite cutoff. In our tests 14 of 17 magnets with up to four atoms gave a result, for 4 to 38 core-hours each, and most larger ones hadn't after three hours on 16 CPUs. Its stress missed its energy's slope by enough to move the volumes of elemental H, Mn and Fe by 4 to 5%, and its forces on Zr were noisy by up to 0.08 eV/Å. Two elements that it doesn't take here converged in it to energies that seem too low by over 0.1 eV per atom, and a compound could do the same.", "caveats": ["The ground state's runs didn't search the filling of the open d or f shell, so a state of lower energy, perhaps with a gap, may have been missed.", "In our tests this functional took one or more elements, which it isn't run on, to energies that seem too low by over 0.1 eV per atom. A compound could do the same."]}, "structure": {"origin_choice": 2, "cell": {"a": 9.837}, "sites": [["Fe", "8a", 0.125, 0.125, 0.125], ["Cr", "16d", 0.5, 0.5, 0.5], ["S", "32e", 0.258, 0.258, 0.258]], "relaxed_in": "OFR2", "starting_structure": "a measured one from the Crystallography Open Database", "before_relaxation": {"space_group": "Fd-3m", "origin_choice": 2, "cell": {"a": 9.998}, "sites": [["Fe", "8a", 0.125, 0.125, 0.125], ["Cr", "16d", 0.5, 0.5, 0.5], ["S", "32e", 0.258, 0.258, 0.258]]}}, "values": {"volume_Å3_per_atom": 17.0, "density_g_per_cm3": 4.02, "formation_energy_eV_per_atom": -0.762, "band_gap_eV": 0.0, "magnetic_order": "ferrimagnetic", "net_spin_moment_μB_per_formula_unit": 2.0, "largest_atomic_spin_moment_μB": 2.98}, "measured": ["Measured at an unlisted temperature: a = 9.998 Å (Riedel et al., Journal of Solid State Chemistry, 1981; COD 9012149). The relaxed volume is 4.8% smaller. In the measured cell, the relaxed fractional coordinates put every atom within 0.01 Å of its measured place."], "notes_on_the_results": {"notes": ["Relaxed FeCr₂S₄: space group Fd-3m, 14 atoms in the primitive cell, 17.00 Å³ per atom, 4.02 g/cm³", "Neighbours: Fe has 4 S at 2.27 Å [FeS₄ tetrahedron]. Cr has 6 S at 2.38 Å [CrS₆ octahedron, angles 86 to 94°]. S has 1 Fe at 2.27 Å and 3 Cr at 2.38 Å. The shortest Cr–Cr distance is 3.48 Å.", "Formation energy: −0.762 eV per atom, from ferromagnetic bcc Fe (space group Im-3m), antiferromagnetic bcc Cr (space group Im-3m) and orthorhombic S₈ (space group Fddd).", "Magnetism: ferrimagnetic, with a net moment of 2.00 μB per formula unit (μ₀M = 0.196 T). Spins are parallel out to 3.48 Å, and opposed in all of the Cr–Fe pairs at 4.08 Å and in none of the Fe–Fe pairs at 4.26 Å. The moments within atomic spheres, whose radii are about 0.4 of each atom's shortest bond and so grow with it, are Fe −2.98, Cr 2.54, S −0.08 μB.", "This is the lowest state found from 18 collinear starts. On the structure to which parallel spins first relaxed, rougher runs with fewer k-points give the states these energies in meV per Fe or Cr atom, by the share of pairs that are opposed: this order (none of Cr–Cr at 3.51 Å, all of Cr–Fe at 4.12 Å and none of Fe–Fe at 4.30 Å), −124; half of Cr–Cr at 3.51 Å, 3/4 of Cr–Fe at 4.12 Å and none of Fe–Fe at 4.30 Å, −92; 2/3 of Cr–Cr at 3.51 Å, half of Cr–Fe at 4.12 Å and all of Fe–Fe at 4.30 Å, −90; parallel, 0. With each relaxed and with the full k-points, this state lies 109 meV per Fe or Cr atom below parallel spins. The list leaves out further states, from −77 up.", "Parallel spins gain 24 meV per Fe or Cr atom on leaving the crystal's symmetry, under which the electrons share a degenerate level's orbitals equally. That comes from filling some of those orbitals rather than others, together with the distortion, and mostly from the filling if the atoms hardly move. The comparison of the orders allows for it.", "Band gap (OFR2): none, so it is a metal. The density of states at the Fermi level, averaged over about 0.1 eV, is 0.51 per eV per atom. Its spin polarisation is 99%, in favour of the majority spin. It is a half-metal: the minority spin has a gap of 0.48 eV, with the Fermi level 0.08 eV above the gap's lower edge."]}, "run_times": {"this_calculation": ["VASP, OFR2 single point, 11 runs (14 atoms, light settings): from 3.8 min (3×3×3 k-mesh, spin-polarised) to 11 min (4×4×4 k-mesh, spin-polarised) on 4 vCPUs, summing to 81 min.", "VASP, OFR2 single point, 12 runs (spin-polarised): from 3.9 min (14 atoms, 5×5×5 k-mesh, light settings) to 35 min (28 atoms, 64 k-points, light settings) on 16 vCPUs, summing to 1.7 h.", "The learned potential PET-OMat, finite-difference Hessian to precondition DFT's relaxation, 4 runs (14 atoms): 10 to 13 s each on 4 vCPUs (AMD EPYC), summing to 46 s.", "VASP, OFR2 relaxation, 4 runs (14 atoms, spin-polarised): from 8.2 min (5×5×5 k-mesh, 3 steps) to 85 min (75 k-points, 6 steps) on 16 vCPUs, summing to 3.1 h.", "VASP, OFR2 single point with band energies (14 atoms, 6×6×6 k-mesh, bands at 31 k-points, spin-polarised): 9.3 min on 16 vCPUs (AMD EPYC).", "Together these used 85 vCPU-hours."]}}